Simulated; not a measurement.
{"formula": "SrMg2S3", "space_group": "P-3m1", "property": "point defect", "of": {"defect": "La on Sr's site"}, "method": {"name": "r²SCAN supercell at one k-point, searched from several starting structures in PBEsol, corrected for its size, and set against HSE06's band edges", "program": "VASP 6.6.1, with our DFT code for the band edges and the permittivity, and pydefect 0.10.1 for the correction"}, "notes": ["Charges from +1 to −3 were calculated, in a supercell of 54 atoms whose images lie 11.6 Å apart. There, at one mean-value k-point, away from Γ, VASP relaxed 18 defect structures with PBEsol, and then, with r²SCAN, the best at each charge that the defect held. A relaxation stops, often at its first step in the second functional, once it is predicted to gain under 4 meV more in the first or 8 meV in the second, and that gain is counted. One that runs out of steps may have up to 50 meV left. The size correction (after Kumagai and Oba) uses a static permittivity of 13.7 to 15.2 by axis.", "Where La has a partly filled d or f shell, its levels are less sure, since r²SCAN misplaces such a shell.", "The remaining notes are on the crystal's structure and ground state.", "The gap in r²SCAN is typically 20 to 30% too narrow, by our tests."], "caution": "Some of these results are doubtful; see the notes after them.", "structure": {"cell": {"a": 3.875, "c": 9.542}, "sites": [["Sr", "1a", 0, 0, 0], ["Mg", "2d", "1/3", "2/3", 0.3461], ["S", "1b", 0, 0, 0.5], ["S", "2d", "1/3", "2/3", 0.8029]], "relaxed_in": "r²SCAN", "starting_structure": "a calculated one from the Open Quantum Materials Database"}, "values": {"host_band_gap_eV": 3.54, "stable_charges": [1, 0], "further_charges_may_be_stable": true, "transition_levels": [{"charges": "+1/0", "above_valence_band_eV": null, "below_conduction_band_eV": null}], "formation_energy_with_fermi_level_at_valence_band_top_eV": {"+1": -2.34, "0": null, "-1": 4.16, "-2": 7.88}, "formation_energy_with_fermi_level_in_mid_gap_eV": -0.58, "growth_for_these_energies": {"favours_the_defect": "most", "chemical_potentials_from_elements_at_0_K_eV": {"La": -1.52, "Sr": -1.57}, "in_equilibrium_with": ["the phases into which the crystal would decompose, in its place", "solid SrS from the Materials Project", "solid LaS from the Materials Project"]}, "unpaired_electrons": {"+1": 0, "0": 1}}, "ground_state": {"method": "r²SCAN", "program": "our DFT code", "energy_above_hull_meV_per_atom": 76, "magnetic_order": "none"}, "notes_on_the_results": {"notes": ["Aligned by the mean electrostatic potential, HSE06's valence-band top lies 0.43 eV below r²SCAN's, and its conduction-band bottom 0.12 eV above r²SCAN's, whose gap is 2.99 eV with the supercell's settings. Unless it is said below, a deep level stays put while those edges move, so its depth changes by that edge's shift.", "It isn't known whether the defect can turn negative.", "At a charge of +1, it has 6 S at 2.87 Å, where Sr had 6 S at 2.92 Å. At a charge of 0 the defect has the localised electron. 55% of its orbital is on one La, with 17% in all on two Sr nearby. The La's 6 bonds to S, of 2.87 Å, lengthen by between 0.01 and 0.06 Å.", "These energies put the crystal 76 meV per atom above its competing phases of other formulas, so it is taken as level with them, which narrows the chemical potentials' range or fixes them.", "The following capture's numbers are only for information, and aren't settled, since the energy of one of its two charges isn't. At a charge of 0 the defect can capture a hole from the valence-band top, which frees 2.85 eV. The atoms then move, by 1.3 amu^½ Å in mass-weighted distance, and give 0.39 eV to phonons, so the emission peaks at 2.46 eV. Of that relaxation, 0.25 eV is the correction for the cell's size, mostly for the ions' polarisation beyond it. The motion and its forces are only those within the cell. By the forces that set off that motion, the phonons' mean energy is 34 meV, and so the Huang–Rhys factor is 12. That makes the band 0.27 eV wide at half its height in the cold, and 0.36 eV at 300 K. The two states' parabolas cross 3.9 eV up, which is the classical barrier to capture without light. Any error in HSE06's gap passes into these energies.", "At a charge of 0 the electron settles on La, whose empty 4f levels r²SCAN puts too low, so that charge's energy and levels aren't settled.", "These numbers aren't settled, and are only for information. With the Fermi level at the valence-band top, the formation energy came out at 0.50 eV at a charge of 0. A localised carrier's energy is from an orbital of the distorted cell without it, and moves with its band edge from r²SCAN to HSE06. Counted from the valence-band top, the runs put the level (+1/0) at 2.85 eV.", "With the Fermi level less than 2.34 eV above the valence-band top its energy is below zero, so it would form until it had pushed the Fermi level back. No growth is in equilibrium with so unstable a crystal. Its own atoms' chemical potentials are on average 0.08 eV higher than those that are used, and one element's may be many times that, which would shift the formation energies, but not the levels.", "Only the nearest neighbours are listed, so longer bonds may be left out. HSE06 often makes so wide a gap too narrow, by a few tenths of an eV or, in the widest, by over 2 eV, so levels may lie further from one edge or both than is given, and one just inside the true gap may be missed. The edges' error also passes into the formation energies of charged states, and of those with a shallow or localised carrier."], "on_the_method": {"known_error": "Twenty donors' levels were 0.15 eV from measured ones on average, but the seven deeper than 0.1 eV were 0.4 off and the worst 1.4; formation energies were 0.5 eV off for Schottky and Frenkel pairs, nearly all in halides, and a like calculation of neutral oxygen vacancies was 0.8 eV off."}}, "run_times": {"this_property": ["Our DFT code, r²SCAN single point (6 atoms, 72 k-points): 7 s on 4 vCPUs (Intel Xeon).", "Our DFT code, HSE06 single point with band energies (6 atoms, 50 k-points, bands at 2 k-points): 9 s on 16 vCPUs (AMD EPYC).", "Our DFT code, r²SCAN single point with band energies (6 atoms, 144 k-points, bands at 4 k-points): 8 s on 4 vCPUs (Intel Xeon).", "Our DFT code, r²SCAN DFPT Γ-point phonons, permittivity and Born charges with their ground state (6 atoms, 72 k-points, further k-points of its own for the field's response): 21 s on 4 vCPUs (Intel Xeon).", "pydefect, finite-size charge corrections, 25 runs: 2 to 4 s each on 4 vCPUs (AMD EPYC), summing to 71 s.", "Its runs, timed or not, include those on the perfect crystal, and any on an element, but not those behind its hull of competing phases."]}}